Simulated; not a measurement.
{"formula": "CoNiSi4", "space_group": "R-3m", "property": "phonon-limited electrical resistivity", "method": {"name": "Harmonic phonons and their coupling to the electrons by linear response in r²SCAN, without spin–orbit coupling, and then the Boltzmann equation, whose result our own script scales to the converged plasma energy", "program": "dft", "known_error": "In our tests it gave 0.35 to 1.6 times the measured resistivities of 37 compounds, and typically 0.85 times."}, "notes": ["The mesh of phonons stands for a supercell 13 Å wide. The electrons' smearing of 0.4 eV, with which the phonons were calculated, can hide a weak charge-density wave. For the sums over the Fermi surface, the phonons and their coupling were interpolated onto a much denser mesh.", "The resistivity that is given without an axis is the inverse of the conductivity's mean over directions, the mean free path is a mean too, and the plasma energy a root mean square.", "In our tests on 20 superconductors, λ in r²SCAN was typically 1.5 times the value inferred from experiment."], "caution": "Some of these results are doubtful; see the notes after them.", "values": {"resistivity_300K_microohm_cm": 6.4, "resistivity_by_axis_300K_microohm_cm": {"a": 6.3, "c": 6.6}, "resistivity_rise_300K_percent_per_K": 0.43, "resistivity_77K_microohm_cm": 0.5, "resistivity_of_8nm_wire_along_best_of_three_axes_300K_microohm_cm": 20, "current_weighted_mean_free_path_300K_nm": 24, "drude_lifetime_300K_fs": 23, "electronic_thermal_conductivity_by_wiedemann_franz_300K_W_per_m_K": 110, "plasma_energy_eV": 5.8, "plasma_energy_by_axis_eV": {"a": 5.8, "c": 5.8}, "root_mean_square_fermi_speed_1e6_m_per_s": 0.99, "states_of_both_spins_at_fermi_level_per_eV_per_atom": 0.17, "electron_phonon_coupling_lambda": 0.22, "transport_electron_phonon_coupling": 0.21, "phonon_energy_below_which_half_of_the_transport_coupling_lies_meV": 36, "phonon_energy_below_which_half_of_the_resistivity_at_77K_lies_meV": 18}, "structure": {"cell": {"a": 3.772, "c": 18.473}, "sites": [["Co", "3a", 0, 0, 0], ["Ni", "3b", 0, 0, 0.5], ["Si", "6c", 0, 0, 0.1232], ["Si", "6c", 0, 0, 0.373]], "relaxed_in": "r²SCAN", "starting_structure": "a calculated one from the Materials Project"}, "ground_state": {"method": "r²SCAN", "program": "dft", "energy_above_hull_meV_per_atom": 0, "magnetic_order": "none"}, "notes_on_the_results": {"notes": ["In μΩ cm, the resistivity is 1207 times the transport coupling, λ_tr, over the square of the plasma energy in eV, times 0.86 for how fully 300 K excites the phonons, and times 0.98 for the rest: the current favours the states that scatter least, and the bands change within kT of the Fermi level. The rise with temperature and the value at 77 K are by Ziman's formula, which at 77 K lay 10 to 80% above the full Boltzmann equation in our tests.", "The wire is a square one along c, the best of three directions at right angles, whose walls scatter every electron diffusely. Wires in other directions may differ: in our two tests on cubic metals, they gave up to 7% more in NiAl, and about twice as much in ReO₃.", "The mean free path isn't scaled to the converged plasma energy, and its convergence with the mesh for the Fermi surface wasn't checked. With an eighth of the points on the mesh for the Fermi surface, the resistivity comes out within 1%, and the wire's differs by 1%. The full mesh's density of states is within 3% of the converged one. The phonons' own mesh wasn't refined. The phonons were calculated directly at none of the wavevectors that would double the primitive cell, so an instability there could be missed."]}, "run_times": {"this_property": ["r²SCAN single point, 2 runs (6 atoms): 6 s (108 k-points) and 9 s (1,323 k-points) on 4 vCPUs (Intel Xeon).", "r²SCAN relaxation (6 atoms, 500 k-points, 4 steps): 5 s on 4 vCPUs (Intel Xeon 6975P-C).", "r²SCAN DFPT electron–phonon coupling with its ground state, Boltzmann resistivity and Eliashberg equations (6 atoms, 675 k-points, 25-point q-mesh, 12,800-point fine k- and q-mesh): 31 min on 60 vCPUs (Intel Xeon).", "Together these used 31 vCPU-hours."]}}